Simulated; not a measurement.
{"formula": "RbSH", "space_group": "P2_1/m", "property": "refractive index and optical absorption", "method": {"name": "r²SCAN+rVV10 by independent particles, moved to HSE06's gap, without excitons, local fields, phonons or spin–orbit coupling", "program": "dft", "known_error": "In our tests on 54 crystals with direct gaps over 1.2 eV, it missed the refractive index measured below the gap by 3% on average, while Abbe numbers were about a quarter too high, and absorption near the edge was often only half the measured."}, "notes": ["The remaining notes are on the crystal's structure and ground state.", "A real form can lie above another if it is made at high pressure or temperature. DFT can also misrank two forms, as r²SCAN puts rutile above anatase, and hcp Co above bcc.", "The gap in r²SCAN+rVV10 is typically 20 to 30% too narrow, by our tests."], "structure": {"cell": {"a": 4.498, "b": 5.12, "c": 6.825, "beta": 102.24}, "sites": [["Rb", "2e", 0.2329, 0.25, 0.2619], ["H", "2e", 0.5278, 0.25, 0.8985], ["S", "2e", 0.2644, 0.25, 0.761]], "relaxed_in": "r²SCAN+rVV10", "starting_structure": "a calculated one from the Materials Project"}, "values": {"refractive_index_at_long_wavelengths": 1.69, "electronic_permittivity": 2.85, "refractive_index_at_589_nm": 1.72, "refractive_index_at_589_nm_by_polarisation": {"at 24° from a": 1.72, "at 12° from c": 1.72, "along b": 1.73}, "birefringence_at_long_wavelengths": 0.005, "birefringence_at_589_nm": 0.011, "abbe_number": 27, "onset_of_direct_absorption_at_1_per_μm_eV": 4.36, "onset_above_band_gap_eV": 0.04, "onset_of_direct_absorption_at_10_per_μm_eV": 5.21, "direct_absorption_at_589_nm_per_μm": 0, "efficiency_of_an_ideal_solar_cell_0.5_μm_thick_by_direct_absorption_percent": 0.0}, "ground_state": {"method": "r²SCAN+rVV10", "program": "dft", "energy_above_hull_meV_per_atom": 13, "magnetic_order": "none"}, "notes_on_the_results": {"notes": ["Every transition is moved up by 0.67 eV, which makes the least direct gap 4.32 eV, as in HSE06. That is also its band gap.", "The transition across r²SCAN+rVV10's least direct gap, at Γ, is allowed: its Kane energy 2|p|²/m is 2.04 eV, as a mean over polarisations. Another strong transition lies only 0.04 eV higher, and isn't counted.", "Some polarisation reaches 1 per μm at 4.33 eV, and at 5.04 eV all of them do, a spread of 0.71 eV. The first polarisation lies along b and the last at 44° from a, 90° apart.", "Up to 11 eV, the mean ε₂, smoothed, has peaks of 2.6 at 6.2 eV, 2.3 at 7.7 eV and 6.1 at 9.8 eV.", "The onsets share the error of HSE06's gap. In our tests on crystals other than halides to which it gave 4 to 6 eV, HSE06 missed 14 measured band gaps by 0.4 eV on average, nearly always too narrow, and 28 edges of absorption by as much, either way.", "The remaining notes are on the crystal's structure and ground state.", "The crystal lies 13 meV per atom above another structure of this formula, one built by analogy with a form of CsHS, in space group I4/m."]}, "run_times": {"this_property": ["HSE06 single point with band energies (6 atoms, 36 k-points, bands at 8 k-points): 9 s on 16 vCPUs (AMD EPYC).", "r²SCAN+rVV10 single point with independent-particle optics, 2 runs (6 atoms, 112 k-points): 13 s (1 k-point for the optics, 15 empty bands) and 85 s (29 empty bands) on 4 vCPUs (AMD EPYC).", "Together these used 8.9 vCPU-minutes."]}}